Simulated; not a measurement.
{"formula": "RbCuPu2S4", "space_group": "Cmcm", "property": "magnetic ground state among collinear orders", "method": {"name": "r²SCAN", "program": "dft", "known_error": "On compounds of Ce, Yb and the actinides in our tests, it told rightly whether a magnet has a net moment or is an antiferromagnet in 29 of 41, and gave moments to 30 of 43 that have no magnetic order."}, "notes": ["The moments are spins alone, and a site's is that within a sphere whose radius is about 0.4 of its atom's shortest bond.", "A label such as S1 counts that element's sites, in the structure's order.", "The values with spin–orbit coupling rest on a further run, with no atom moved and the spins started along c. All the others leave it out. A small change in an actinide's spin doesn't show that the coupling matters little.", "A partly filled 5f shell has several states in r²SCAN, and a calculation can end in one that is up to 0.1 eV per atom above the lowest, with another gap and another ranking of the magnetic orders.", "The moments on plutonium are the spins alone, without the orbital moment, which opposes the spin and is usually as large or larger. The real moments on plutonium, and their order, may be quite different, or they may vanish. With five 5f electrons plutonium's real moment is about 1 μB at most, and with six it is zero, so a larger spin here doesn't mean a larger real moment.", "The fillings of the 5f orbitals in these states weren't compared, so some of the difference between them may not be a coupling of the spins.", "r²SCAN puts the filled 5f levels of plutonium too high and the empty ones too low, so the real gap may be much wider than r²SCAN's."], "caution": "Some of these results are doubtful; see the notes after them.", "structure": {"cell": {"a": 4.04, "b": 14.091, "c": 13.829}, "sites": [["Rb", "4c", 0, 0.1067, 0.25], ["Cu", "4c", 0, 0.8349, 0.25], ["Pu", "8f", 0, 0.3673, 0.0593], ["S", "4a", 0, 0, 0], ["S", "4c", 0, 0.424, 0.25], ["S", "8f", 0, 0.2574, 0.6113]], "relaxed_in": "r²SCAN", "starting_structure": "a calculated one from the Alexandria database"}, "values": {"magnetic_order": "antiferromagnetic", "kind_of_order_is_decided_in_this_method": true, "net_moment_μB_per_formula_unit": 0.0, "site_moments_μB": {"Cu": [0.03, -0.03], "Pu": [4.71, -4.71], "S1": [0.07, -0.07], "S2": [0.05, -0.05]}, "with_spin_orbit": {"sizes_of_spin_moments_μB": {"Pu": 4.54}}, "without_it_on_the_same_k_points": {"sizes_of_spin_moments_μB": {"Pu": 4.71}}, "list_of_orders": [{"order": "the ground state's order (spins opposed in none of the Pu–Pu pairs at 4.09 Å, all at 4.16 Å, none at 5.28 Å and none at 5.78 Å)", "energy_meV_per_magnetic_atom": -66}, {"order": "spins opposed in 1/3 of the Pu–Pu pairs at 4.09 Å, all at 4.16 Å, none at 5.28 Å and all at 5.78 Å", "energy_meV_per_magnetic_atom": -62}, {"order": "spins opposed in 1/3 of the Pu–Pu pairs at 4.09 Å, none at 4.16 Å, none at 5.28 Å and all at 5.78 Å", "energy_meV_per_magnetic_atom": -61}, {"order": "spins opposed in 2/3 of the Pu–Pu pairs at 4.09 Å, half at 4.16 Å, none at 5.28 Å and all at 5.78 Å", "energy_meV_per_magnetic_atom": -57}, {"order": "spins opposed in 2/3 of the Pu–Pu pairs at 4.09 Å, half at 4.16 Å, all at 5.28 Å and all at 5.78 Å", "energy_meV_per_magnetic_atom": -52}, {"order": "parallel spins", "energy_meV_per_magnetic_atom": 0}]}, "ground_state": {"method": "r²SCAN", "program": "dft", "energy_above_hull_meV_per_atom": 0}, "notes_on_the_results": {"notes": ["By their coarse meshes of k-points, the list's energies can be several meV off.", "Spins are parallel out to 4.08 Å, and opposed in all of the Pu–Pu pairs at 4.21 Å and in none at 5.27 Å. The spins form (010) layers 3.3 to 3.7 Å apart, two up and two down. The pairs that S bridges at over 140° are Pu–S–Pu at 5.27 Å (146°) and 5.74 Å (180°), all parallel.", "This is the lowest state found from 13 collinear starts. The list's distances and energies, per Pu, are from rougher runs with fewer k-points, on the structure relaxed from parallel spins. With the two compared states relaxed and with the full k-points, this state lies 74 meV per Pu below parallel spins. The list leaves out further states, from −48 up. In the list, the state at 0 is a metal.", "The ground state's band edges weren't searched for again with spin–orbit coupling, so its gap with that may be too wide."]}}